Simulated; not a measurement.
{"formula": "CaMg(AsO4)F", "space_group": "C2/c", "property": "elastic stiffness", "method": {"name": "r²SCAN, from the stresses under strains of about 1% with the atoms relaxed, at 0 K", "program": "dft", "known_error": "In our tests of r²SCAN on semiconductors and insulators without moments, the bulk modulus was typically 6% from the measured one (167 crystals), and the shear modulus 4%, mostly too high (57)."}, "notes": ["The constants are the independent ones, in Voigt's notation, with x along a and y in the plane of a and b.", "The remaining notes are on the crystal's structure and ground state.", "The gap in r²SCAN is typically 20 to 30% too narrow, by our tests."], "structure": {"cell": {"a": 6.698, "b": 8.944, "c": 7.066, "beta": 113.42}, "sites": [["Ca", "4e", 0, 0.3322, 0.25], ["Mg", "4a", 0, 0, 0], ["As", "4e", 0, 0.6787, 0.25], ["O", "8f", 0.1133, 0.2152, 0.6203], ["O", "8f", 0.179, 0.438, 0.9231], ["F", "4e", 0, 0.0818, 0.25]], "relaxed_in": "r²SCAN", "starting_structure": "a calculated one from the Materials Project"}, "values": {"bulk_modulus_GPa": null, "shear_modulus_GPa": null, "young_modulus_GPa": null, "poisson_ratio": null, "elastically_stable": false, "elastic_constants_GPa": {"C11": 171, "C12": 57.0, "C13": 44.8, "C22": 221, "C23": 59.6, "C33": 144, "C44": 22.9, "C55": 59.5, "C66": 31.2, "C15": 25.3, "C25": -1.2, "C35": -7.7, "C46": 31.7}, "density_g_per_cm3": 3.8}, "measured": ["Measured: density 3.77 g/cm³ (tilasite, single crystal).", "Measured: density 3.77 g/cm³ (tilasite, measured specific gravity)."], "ground_state": {"method": "r²SCAN", "program": "dft", "energy_above_hull_meV_per_atom": 0, "magnetic_order": "none"}, "notes_on_the_results": {"notes": ["The crystal is mechanically unstable, and has no moduli: a strain in the proportions ε₄ = 1, ε₆ = −0.9 lowers its energy.", "The remaining notes are on the crystal's structure and ground state.", "The crystal's relaxation began in space group Cc with 16 atoms in the primitive cell, and ended within 0.03 Å of the higher symmetry of space group C2/c."]}, "run_times": {"this_property": ["r²SCAN relaxation in a fixed cell for the elastic constants, 9 runs (16 atoms, 100 k-points): from 8 s (1 step) to 23 s (6 steps) on 16 vCPUs (AMD EPYC), summing to 2.5 min."]}}